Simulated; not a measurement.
{"formula": "Mn3O2(BO3)", "space_group": "Pbam", "property": "surface energy and band edges", "of": {"face": "(1 1 0)", "terminations": ["MnO (out of Mn2O), with O at 0.23 Å, Mn (out of MnB) at 0.69 Å, O at 1.46 Å, O at 1.68 Å, 2 Mn at 1.77 Å and O at 2.08 Å beneath it as cut", "O, with O at 0.97 Å, B (out of MnB) at 1.12 Å, Mn (out of Mn2O) at 1.85 Å and O at 2.13 Å beneath it as cut"]}, "method": {"name": "r²SCAN+U (U = 1.7 eV on Mn) on a slab", "program": "dft"}, "notes": ["The cut isn't flat, but goes round some atoms.", "The cut breaks 24.7 Mn–O (2.01 to 2.25 Å) bonds per nm², for the two new faces together.", "The slab's two sides differ, so its energy and stress are their means, and any pair of numbers is in the order of the terminations.", "With a U, the d or f electrons at a face may have several states, and no other was sought.", "The slab is bare and stoichiometric. A learned potential (PET-OMat) chose its cut.", "The remaining notes are on the crystal's structure and ground state.", "In our tests on oxides of divalent Mn or Ni, the gap in r²SCAN with a U was mostly too narrow, by up to 1.8 eV.", "r²SCAN+U can choose the wrong magnetic order, or give one to a crystal that really has none."], "caution": "Some of these results are doubtful; see the notes after them.", "values": {"mean_surface_energy_J_per_m2": null, "ionisation_energy_eV": null, "electron_affinity_eV": null}, "structure": {"cell": {"a": 9.496, "b": 12.916, "c": 3.029}, "sites": [["Mn", "2a", 0, 0, 0], ["Mn", "2d", 0, 0.5, 0.5], ["Mn", "4g", 0.2446, 0.386, 0], ["Mn", "4h", 0.0037, 0.2263, 0.5], ["B", "4g", 0.2261, 0.6386, 0], ["O", "4g", 0.1275, 0.1392, 0], ["O", "4g", 0.153, 0.7314, 0], ["O", "4g", 0.1536, 0.5465, 0], ["O", "4h", 0.1192, 0.359, 0.5], ["O", "4h", 0.121, 0.9199, 0.5]], "relaxed_in": "r²SCAN+U (U = 1.7 eV on Mn)", "starting_structure": "a measured one from the Crystallography Open Database", "slab": {"atoms": 216, "thickness_A": 23.0, "surface_cell": {"a": 6.06, "b": 16.03, "gamma": 90.0}}}, "ground_state": {"method": "r²SCAN+U", "program": "dft", "energy_above_hull_meV_per_atom": 0, "magnetic_order": "antiferromagnetic"}, "notes_on_the_results": {"notes": ["As cut, the slab has an electric field inside, from a polar cut or from charge that passes between its sides, and it wasn't relaxed. Another termination of this face needn't have one. Such a field tilts a slab's levels, and makes its energy depend on its thickness. So its figures are unreliable, and none is given as a value.", "The remaining notes are on the crystal's structure and ground state.", "Its volume ends 6% larger than in the measured structure from which it began, which is beyond the usual error.", "In its magnetic order, a distortion shifts atoms by up to 0.06 Å, which is averaged out in the structure that is given."], "on_the_method": {"known_error": "None applies, since it gives no value."}}, "run_times": {"this_property": ["The learned potential PET-OMat, first guess at the structure, which DFT may not use (72 atoms): 15 s on 4 vCPUs (Intel Xeon).", "The learned potential PET-OMat, screening and relaxations of candidate slabs, 7 runs: from 12 s (at most 96 atoms) to 18 min (at most 200 atoms, 4 faces) on 16 vCPUs (AMD EPYC), summing to 45 min.", "r²SCAN+U single point, 16 runs (spin-polarised): from 75 s (72 atoms, 45 k-points) to 41 min (216 atoms, 10 k-points, cell with vacuum) on 16 vCPUs (AMD EPYC), summing to 2.7 h.", "r²SCAN+U single point, 6 runs (216 atoms, spin-polarised, cell with vacuum): from 19 min (27 k-points) to 43 min (36 k-points) on 32 vCPUs (AMD EPYC), summing to 3.3 h.", "r²SCAN+U relaxation in a fixed cell, 8 runs (spin-polarised): from 4.9 min (72 atoms, 12 k-points, cell with vacuum, 11 steps) to 30 min (144 atoms, 6 k-points, cell with vacuum, 29 steps) on 16 vCPUs (AMD EPYC), summing to 93 min.", "r²SCAN+U relaxation in a fixed cell, 4 runs (spin-polarised): from 9.9 min (144 atoms, 12 k-points, cell with vacuum, 7 steps) to 55 min (216 atoms, 12 k-points, cell with vacuum, 17 steps) on 32 vCPUs, summing to 96 min.", "r²SCAN+U single point with band energies, 3 runs (spin-polarised): from 54 s (72 atoms, 18 k-points, bands at 1 k-point) to 21 min (216 atoms, 9 k-points, bands at 14 k-points, cell with vacuum) on 16 vCPUs (AMD EPYC), summing to 23 min.", "HSE06 single point with band energies (72 atoms, 6 k-points, bands at 2 k-points, spin-polarised): 2.4 min on 32 vCPUs (AMD EPYC).", "Together these used 243 vCPU-hours.", "These runs were for 6 cuts of its faces together."]}}